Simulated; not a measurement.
{"material": "I4/mcm Pt₃Ge(112) on Fm-3m ScAs(100)", "family": "joints between two conductors", "design": {"substrate": "ScAs", "film": "Pt3Ge", "fit": 1}, "method": "One abrupt interface between two stoichiometric slabs in vacuum, at 0 K, with the film strained to the substrate. Indices are on the axes of each space group's standard setting. Each crystal was relaxed beforehand in r²SCAN+rVV10 in VASP. The learned potential PET-MAD ranked its faces and endings, and with D3 chose the arrangement, and but for magnetic metals and some other magnets set the film's thinning and inner displacements and each slab's far face, which DFT holds as they are. r²SCAN+rVV10 in our DFT code (PAW, 480 eV, dipole correction) relaxed up to 6 Å on each side of the interface, and the same atoms of each slab alone, for up to three pairs of endings. The values are those of the pair with the highest work of separation less the cost of its two cuts, which is the potential's less what the bare slabs gain in DFT.", "check_against_measurements": {"summary": "The works were compared with published values for 30 pairs. The 6 pairs of solid elements, whose values rest on estimated surface energies, were 0.27 J/m² off (root mean square), but the 24 of a metal on a carbide, nitride or boride, mostly measured as liquid drops and then raised by 28% (the median by which the solid metals' calculated surface energies exceed their liquids' measured surface tensions), were 1.3 J/m² too high on average, and their differences hardly beat predicting none (1.15 against 1.26 J/m²). The work functions of 41 faces, nearly all of elements, were 0.31 eV off, and 0.11 eV too low on average. Works between other compounds, and the distance, are unchecked. About a fifth of the library was added after this comparison: most of its magnets, ordered alloys and semimetals, every crystal of over 24 atoms, and those with Pr, Nd or a noble gas.", "properties": {"work of separation": {"bar": "missed, with an error in a change of 1.18 J/m², against a bar of 0.45 and 1.44 for predicting no change", "least_change_taken_as_resolved": "1.45 J/m²"}, "contact potential": {"bar": "missed, with an error in a change of 0.41 eV, against a bar of 0.30 and 0.82 for predicting no change", "least_change_taken_as_resolved": "0.45 eV"}}}, "warnings": ["Nothing tests how far the two crystals would react in time, or whether this interface could be grown. Other faces, endings or oxygen contents can give very different values."], "caution": "Some of these results are doubtful; see the notes after them.", "substrate": {"formula": "ScAs", "space_group": "Fm-3m", "lattice_lengths_A": [5.47, 5.47, 5.47], "face": "(100)", "cells_in_the_ending": 1, "outer_planes_before_relaxing": "ScAs, ScAs at 2.7 Å", "on_the_relaxed_bare_face": "each element's outermost atom lies at a depth of 0.0 Å for As and 0.2 Å for Sc", "bare_work_function_eV": 4.34}, "film": {"formula": "Pt3Ge", "space_group": "I4/mcm", "lattice_lengths_A": [5.519, 5.519, 7.98], "face": "(112)", "cells_in_the_ending": 1, "outer_planes_before_relaxing": "Pt₂, Pt at 1.1 Å, Ge₂ at 1.4 Å, Pt at 1.7 Å (the cut goes through a plane of Pt₄, and leaves it partly filled, with Pt₂)", "on_the_relaxed_bare_face": "each element's outermost atom lies at a depth of 0.0 Å for Pt and 0.5 Å for Ge", "note": "The lattice lengths are the unstrained crystal's, and the bare levels the strained film's.", "bare_work_function_eV": 4.98}, "fit": "2 cells of Pt₃Ge(112) on 6 of ScAs(100), with [1-10] along [011], in 89.8 Å² and 140 atoms; the film is strained by +4.0% and −0.9% in the plane and −1.5% along its normal", "values": {"work_of_separation_J_per_m2": 2.0, "shortest_distance_across_A": 2.35, "contact_potential_eV": 0.64}, "standard_errors": {"work_of_separation_J_per_m2": 0.16, "contact_potential_eV": 0.09}, "definitions": {"work_of_separation_J_per_m2": "The energy to part the interface into two relaxed slabs, with the film still strained.", "shortest_distance_across_A": "The shortest distance between an atom of the substrate and one of the film.", "contact_potential_eV": "The film's work function less the substrate's, on the bare faces that join.", "standard_errors": "Rough allowances for tied endings, a field in a slab, charge in r²SCAN's bands or a semimetal's gap on the k-mesh. They aren't statistical, and leave out the method's own error."}, "search": ["the learned potential PET-MAD, with D3's dispersion, relaxed 30 placings of 3 pairs of endings, and has a work of separation of 2.22 J/m² for this one", "ScAs ends, before relaxing and in one cell of its face, in ScAs, ScAs at 2.7 Å", "Pt₃Ge ends, before relaxing and in one cell of its face, in Pt₂, Pt at 1.1 Å, Ge₂ at 1.4 Å, Pt at 1.7 Å (the cut goes through a plane of Pt₄, and leaves it partly filled, with Pt₂)"], "other_endings": ["in the same DFT with Pt₃Ge ending in Ge, Pt at 0.3 Å, Pt₄ at 1.4 Å, Pt at 2.5 Å (the cut goes through a plane of Ge₂, and leaves it partly filled, with Ge), which ranks 0.13 J/m² behind: contact potential +0.83 eV and work of separation 1.69 J/m², with a bare work function of 5.16 eV for Pt₃Ge and Ge–As nearest across (its joined cell's furthest atom, of Ge, moved 0.80 Å; less sure, for a slab that may have changed form)", "in the same DFT with Pt₃Ge ending in Ge₂, Pt at 0.3 Å, Pt₄ at 1.4 Å, Pt at 2.5 Å, which ranks 0.70 J/m² behind: contact potential +0.56 eV and work of separation 1.27 J/m², with a bare work function of 4.90 eV for Pt₃Ge and Ge–As nearest across (its joined cell's furthest atom, of Ge, moved 0.55 Å)", "another pair of endings ties with the first, in this ranking or in the potential's alone, so its values could have come first"], "bonding": "shortest distance across 2.35 Å (Pt–As, the film's atom first); contacts within 1.17 times their covalent radii and 0.7 Å of both atoms' shortest: Pt–As 7.8 per nm² at 2.35–2.67 Å, Pt–Sc 7.8 per nm² at 2.66–3.44 Å, Ge–Sc 3.3 per nm² at 2.96–3.32 Å", "structure": {"cell_A": [[7.736, 0.0, 0.0], [0.0, 11.604, 0.0], [0.0, 0.0, 40.32]], "symbols": "Sc As Sc As Sc As Sc As Sc As Sc As Sc As Sc As Sc As Sc As Sc As Sc As Sc As Sc As Sc As Sc As Sc As Sc As Sc As Sc As Sc As Sc As Sc As Sc As Sc As Sc As Sc As Sc As Sc As Sc As Pt Pt Pt Ge Ge Pt Pt Pt Pt Pt Pt Ge Ge Pt Pt Pt Pt Pt Pt Ge Ge Pt Pt Pt Pt Pt Pt Ge Ge Pt Pt Pt Pt Pt Pt Ge Ge Pt Pt Pt Pt Pt Pt Ge Ge Pt Pt Pt Pt Pt Pt Ge Ge Pt Pt Pt Pt Pt Pt Ge Ge Pt Pt Pt Pt Pt Pt Ge Ge Pt Pt Pt Pt Pt Pt Ge Ge Pt Pt Pt", "substrate_atoms": 60, "positions_from_the_learned_potential_A": [[7.73, 0.0, 7.3], [1.94, 1.94, 7.12], [1.93, 1.94, 9.92], [7.73, 0.0, 9.94], [0.0, 0.0, 12.66], [1.93, 1.93, 12.66], [1.92, 1.91, 15.41], [0.0, 0.0, 15.44], [7.67, 0.04, 18.39], [1.89, 1.9, 18.35], [7.73, 3.87, 7.3], [1.94, 5.8, 7.12], [1.93, 5.8, 9.92], [7.73, 3.87, 9.94], [-0.0, 3.87, 12.66], [1.93, 5.8, 12.66], [1.96, 5.81, 15.42], [0.04, 3.89, 15.44], [7.69, 3.87, 18.2], [1.98, 5.77, 18.4], [7.73, 7.74, 7.3], [1.94, 9.67, 7.12], [1.93, 9.67, 9.92], [7.73, 7.74, 9.94], [-0.0, 7.74, 12.66], [1.93, 9.67, 12.66], [1.91, 9.68, 15.37], [7.73, 7.72, 15.4], [0.18, 7.72, 18.1], [1.87, 9.73, 18.1], [3.87, 0.0, 7.3], [5.8, 1.94, 7.12], [5.8, 1.94, 9.92], [3.87, 0.0, 9.94], [3.87, -0.0, 12.66], [5.8, 1.93, 12.66], [5.82, 1.93, 15.28], [3.86, 11.6, 15.32], [3.78, 0.0, 17.98], [5.81, 1.93, 17.81], [3.87, 3.87, 7.3], [5.8, 5.8, 7.12], [5.8, 5.8, 9.92], [3.87, 3.87, 9.94], [3.87, 3.87, 12.66], [5.8, 5.8, 12.66], [5.8, 5.8, 15.37], [3.85, 3.87, 15.38], [3.83, 3.78, 18.08], [5.83, 5.9, 18.06], [3.87, 7.74, 7.3], [5.8, 9.67, 7.12], [5.8, 9.67, 9.92], [3.87, 7.74, 9.94], [3.87, 7.74, 12.66], [5.8, 9.67, 12.66], [5.81, 9.67, 15.33], [3.87, 7.74, 15.35], [3.76, 7.81, 18.04], [5.82, 9.64, 18.0], [5.1, 1.96, 33.2], [4.61, 4.8, 33.1], [7.05, 6.0, 32.4], [6.81, 3.6, 32.49], [2.99, 3.2, 32.31], [3.25, 0.79, 31.59], [1.27, 4.94, 30.79], [5.33, 5.01, 30.55], [0.84, 2.26, 31.37], [5.8, 2.13, 30.6], [3.26, 3.23, 29.83], [3.21, 0.76, 29.2], [7.37, 0.53, 29.59], [7.16, 3.74, 28.9], [5.06, 2.02, 28.01], [1.39, 2.02, 28.01], [4.68, 4.93, 28.01], [1.77, 4.91, 28.0], [7.1, 6.11, 27.09], [7.09, 3.58, 26.49], [3.23, 3.29, 26.78], [3.22, 0.77, 26.17], [1.19, 4.89, 25.21], [5.23, 4.84, 25.37], [0.78, 2.0, 25.23], [5.6, 1.94, 25.31], [3.16, 3.17, 24.36], [2.91, 0.62, 23.7], [7.06, 0.32, 24.13], [7.0, 3.63, 23.47], [4.94, 1.87, 22.65], [1.31, 2.04, 22.38], [4.64, 4.92, 22.77], [1.8, 4.86, 22.29], [7.13, 6.18, 21.73], [7.5, 3.71, 21.09], [3.49, 3.39, 21.23], [3.17, 1.14, 20.44], [5.24, 4.83, 20.16], [5.91, 2.01, 20.16], [5.1, 7.76, 33.2], [4.61, 10.6, 33.1], [7.05, 0.2, 32.4], [6.81, 9.4, 32.49], [2.99, 9.01, 32.31], [3.25, 6.6, 31.59], [1.27, 10.74, 30.79], [5.33, 10.81, 30.55], [0.84, 8.06, 31.37], [5.8, 7.94, 30.6], [3.26, 9.03, 29.83], [3.21, 6.56, 29.2], [7.37, 6.33, 29.59], [7.16, 9.54, 28.9], [5.06, 7.82, 28.01], [1.39, 7.82, 28.01], [4.68, 10.73, 28.01], [1.77, 10.71, 28.0], [7.1, 0.31, 27.09], [7.09, 9.39, 26.49], [3.23, 9.09, 26.78], [3.22, 6.57, 26.17], [1.21, 10.7, 25.2], [5.23, 10.65, 25.34], [0.78, 7.79, 25.19], [5.61, 7.75, 25.27], [3.17, 9.0, 24.36], [3.0, 6.54, 23.72], [7.04, 6.09, 24.11], [6.99, 9.45, 23.49], [4.94, 7.75, 22.55], [1.4, 7.95, 22.32], [4.55, 10.66, 22.71], [1.84, 10.78, 21.87], [7.05, 0.21, 21.74], [7.49, 9.41, 21.1], [3.42, 9.09, 21.0], [3.22, 6.69, 20.53], [5.14, 10.71, 20.11], [5.94, 7.86, 19.92]], "relaxed_positions_A": [[7.73, 0.0, 7.3], [1.94, 1.94, 7.12], [1.93, 1.94, 9.92], [7.73, 0.0, 9.94], [0.0, 0.0, 12.66], [1.93, 1.93, 12.66], [1.92, 1.92, 15.4], [0.0, 0.0, 15.44], [7.67, 0.05, 18.29], [1.9, 1.92, 18.44], [7.73, 3.87, 7.3], [1.94, 5.8, 7.12], [1.93, 5.8, 9.92], [7.73, 3.87, 9.94], [0.0, 3.87, 12.66], [1.93, 5.8, 12.66], [1.95, 5.81, 15.4], [0.03, 3.89, 15.45], [7.67, 3.88, 18.18], [1.97, 5.79, 18.45], [7.73, 7.74, 7.3], [1.94, 9.67, 7.12], [1.93, 9.67, 9.92], [7.73, 7.74, 9.94], [0.0, 7.74, 12.66], [1.93, 9.67, 12.66], [1.91, 9.69, 15.38], [7.74, 7.73, 15.39], [0.17, 7.73, 18.06], [1.86, 9.74, 18.16], [3.87, 0.0, 7.3], [5.8, 1.94, 7.12], [5.8, 1.94, 9.92], [3.87, 0.0, 9.94], [3.87, 0.0, 12.66], [5.8, 1.93, 12.66], [5.81, 1.94, 15.3], [3.86, 11.61, 15.35], [3.77, 0.03, 18.03], [5.79, 1.94, 17.85], [3.87, 3.87, 7.3], [5.8, 5.8, 7.12], [5.8, 5.8, 9.92], [3.87, 3.87, 9.94], [3.87, 3.87, 12.66], [5.8, 5.8, 12.66], [5.79, 5.81, 15.37], [3.84, 3.87, 15.37], [3.8, 3.8, 18.04], [5.82, 5.9, 18.08], [3.87, 7.74, 7.3], [5.8, 9.67, 7.12], [5.8, 9.67, 9.92], [3.87, 7.74, 9.94], [3.87, 7.74, 12.66], [5.8, 9.67, 12.66], [5.8, 9.67, 15.34], [3.85, 7.74, 15.36], [3.75, 7.81, 18.05], [5.81, 9.63, 18.04], [5.09, 1.95, 33.22], [4.6, 4.79, 33.12], [7.04, 5.99, 32.42], [6.79, 3.58, 32.51], [2.97, 3.19, 32.33], [3.23, 0.78, 31.61], [1.26, 4.93, 30.81], [5.31, 5.0, 30.57], [0.82, 2.25, 31.39], [5.78, 2.12, 30.62], [3.24, 3.22, 29.85], [3.19, 0.74, 29.22], [7.35, 0.52, 29.61], [7.14, 3.72, 28.92], [5.04, 2.01, 28.03], [1.37, 2.0, 28.03], [4.66, 4.92, 28.03], [1.76, 4.9, 28.02], [7.08, 6.1, 27.11], [7.07, 3.57, 26.51], [3.22, 3.28, 26.8], [3.2, 0.76, 26.19], [1.2, 4.87, 25.26], [5.22, 4.84, 25.38], [0.8, 1.97, 25.26], [5.58, 1.93, 25.34], [3.18, 3.2, 24.37], [3.0, 0.69, 23.75], [7.04, 0.34, 24.1], [7.02, 3.63, 23.54], [5.02, 1.91, 22.68], [1.29, 2.03, 22.46], [4.67, 4.93, 22.75], [1.77, 4.84, 22.4], [7.1, 6.15, 21.75], [7.51, 3.69, 21.13], [3.44, 3.38, 21.27], [3.22, 1.08, 20.6], [5.22, 4.78, 20.14], [5.93, 2.03, 20.19], [5.09, 7.75, 33.22], [4.6, 10.59, 33.12], [7.04, 0.19, 32.42], [6.79, 9.39, 32.51], [2.97, 8.99, 32.33], [3.23, 6.58, 31.61], [1.26, 10.73, 30.81], [5.31, 10.8, 30.57], [0.82, 8.05, 31.39], [5.78, 7.92, 30.62], [3.24, 9.02, 29.85], [3.19, 6.55, 29.22], [7.35, 6.32, 29.61], [7.14, 9.53, 28.92], [5.04, 7.81, 28.03], [1.37, 7.81, 28.03], [4.66, 10.72, 28.03], [1.76, 10.7, 28.02], [7.08, 0.29, 27.11], [7.07, 9.37, 26.51], [3.22, 9.08, 26.8], [3.2, 6.56, 26.19], [1.19, 10.69, 25.22], [5.22, 10.65, 25.36], [0.8, 7.79, 25.23], [5.59, 7.74, 25.3], [3.18, 9.0, 24.37], [3.05, 6.53, 23.75], [7.05, 6.12, 24.14], [7.01, 9.43, 23.52], [4.96, 7.76, 22.56], [1.38, 7.91, 22.37], [4.58, 10.68, 22.73], [1.82, 10.71, 22.18], [7.09, 0.17, 21.68], [7.5, 9.38, 21.11], [3.37, 9.11, 21.08], [3.27, 6.69, 20.58], [5.09, 10.66, 20.12], [5.96, 7.84, 19.92]], "largest_force_eV_per_A": 0.043}, "notes_on_the_results": {"warnings": ["ScAs has few states at its Fermi level, which its faces, strain or doping can therefore move, and it's calculated without spin–orbit coupling.", "In the joined cell, through much of the slab of Pt₃Ge, some distances between neighbours have changed by about 0.4 Å beyond any strain, so it may no longer have the structure that is named."]}, "run_times": ["structure search with the learned potential PET-MAD and D3 (140 atoms): 316 s on 16 vCPUs (AMD EPYC).", "r²SCAN+rVV10 relaxation of a slab in our DFT code, 7 runs (60 to 140 atoms): 38 to 633 s each on 16 vCPUs (AMD EPYC).", "r²SCAN+rVV10 single point of a slab in our DFT code, 3 runs (140 atoms): 299 to 668 s each on 60 vCPUs (AMD EPYC, Intel Xeon).", "r²SCAN+rVV10 single point of a slab in our DFT code, 4 runs (60 to 80 atoms): 127 to 223 s each on 16 vCPUs (AMD EPYC)."]}